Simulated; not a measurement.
{"formula": "CrTa2O6", "space_group": "P-1", "property": "electric field gradients and quadrupole couplings", "method": {"name": "r²SCAN+U (U = 1 eV on Cr)", "program": "dft", "known_error": "In our tests on 74 crystals, none a known magnet or with a U, 83 quadrupole couplings lay typically 10% from the measured ones, but small ones can be far off, and in four salts with nearly degenerate d orbitals Fe's Mössbauer splittings were mostly 1.6 to 3 times too large."}, "notes": ["The gradients are for atoms at rest. Vzz is the tensor's principal value of largest size. A coupling is the size of eQVzz/h, for the isotope's tabulated quadrupole moment Q (Stone, IAEA, INDC(NDS)-0833, 2021). A site's number counts its element's sites in the structure's order.", "Spin–orbit coupling is left out, which can move the gradients at and beside Ta. In our tests it moved some heavy elements' by next to nothing, and Bi's in Bi₂Se₃ by over half.", "The gradients are those of the magnetic state, whose order, uneven filling of the orbitals or slight distortion can give a site a gradient or an asymmetry that the structure's symmetry forbids. Where it makes a site's atoms differ, the largest is given. An NQR line leaves out the hyperfine field of that order, which would split it.", "The remaining notes are on the crystal's structure and ground state.", "In our tests on oxides, the gap in r²SCAN with a U missed measured ones by 0.5 eV on average, and was about as often too wide as too narrow.", "r²SCAN+U can choose the wrong magnetic order, or give one to a crystal that really has none."], "caution": "Some of these results are doubtful; see the notes after them.", "structure": {"cell": {"a": 4.75, "b": 9.509, "c": 10.359, "alpha": 116.9, "beta": 90.69, "gamma": 90.25}, "sites": [["Cr", "1a", 0, 0, 0], ["Cr", "1c", 0, 0.5, 0], ["Cr", "1f", 0.5, 0, 0.5], ["Cr", "1h", 0.5, 0.5, 0.5], ["Ta", "2i", -0.0024, 0.3409, 0.6704], ["Ta", "2i", 0.0045, 0.1622, 0.3349], ["Ta", "2i", 0.5009, 0.8304, 0.1673], ["Ta", "2i", 0.4956, 0.6736, 0.8333], ["O", "2i", 0.1892, 0.3461, 0.5016], ["O", "2i", 0.1904, 0.8423, 0.4974], ["O", "2i", 0.1928, 0.5214, 0.8286], ["O", "2i", 0.2009, 0.6815, 0.1714], ["O", "2i", 0.2082, 0.0163, 0.8149], ["O", "2i", 0.2125, 0.1842, 0.1772], ["O", "2i", 0.2797, 0.6986, 0.6831], ["O", "2i", 0.2925, 0.2053, 0.6851], ["O", "2i", 0.2973, 0.0086, 0.3281], ["O", "2i", 0.3024, 0.8492, 0.0013], ["O", "2i", 0.3084, 0.5087, 0.3248], ["O", "2i", 0.3192, 0.3404, 1.0004]], "relaxed_in": "r²SCAN+U (U = 1 eV on Cr)", "starting_structure": "a calculated one from the Materials Project"}, "values": {"sites": {"Cr1": {"Vzz_1e21_V_per_m2": -5.25, "asymmetry": 0.93, "isotope": "53Cr", "quadrupole_coupling_size_MHz": 19.0, "highest_NQR_line_MHz": 10.8}, "Cr2": {"Vzz_1e21_V_per_m2": -7.88, "asymmetry": 0.54, "isotope": "53Cr", "quadrupole_coupling_size_MHz": 28.6, "highest_NQR_line_MHz": 15.0}, "Cr3": {"Vzz_1e21_V_per_m2": 6.03, "asymmetry": 0.82, "isotope": "53Cr", "quadrupole_coupling_size_MHz": 21.9, "highest_NQR_line_MHz": 12.1}, "Cr4": {"Vzz_1e21_V_per_m2": 6.63, "asymmetry": 0.59, "isotope": "53Cr", "quadrupole_coupling_size_MHz": 24.0, "highest_NQR_line_MHz": 12.7}, "Ta1": {"Vzz_1e21_V_per_m2": 12.9, "asymmetry": 0.66, "isotope": "181Ta", "quadrupole_coupling_size_MHz": 991, "highest_NQR_line_MHz": 203}, "Ta2": {"Vzz_1e21_V_per_m2": 11.3, "asymmetry": 0.25, "isotope": "181Ta", "quadrupole_coupling_size_MHz": 869, "highest_NQR_line_MHz": 185}, "Ta3": {"Vzz_1e21_V_per_m2": 9.23, "asymmetry": 0.53, "isotope": "181Ta", "quadrupole_coupling_size_MHz": 708, "highest_NQR_line_MHz": 147}, "Ta4": {"Vzz_1e21_V_per_m2": -12.6, "asymmetry": 0.83, "isotope": "181Ta", "quadrupole_coupling_size_MHz": 968, "highest_NQR_line_MHz": 192}, "O1": {"Vzz_1e21_V_per_m2": 2.6, "asymmetry": 0.73, "Vzz_axis": "towards a neighbouring Cr", "isotope": "17O", "quadrupole_coupling_size_MHz": 1.61, "highest_NQR_line_MHz": 0.446}, "O2": {"Vzz_1e21_V_per_m2": 2.41, "asymmetry": 0.77, "Vzz_axis": "towards a neighbouring Cr", "isotope": "17O", "quadrupole_coupling_size_MHz": 1.49, "highest_NQR_line_MHz": 0.41}, "O3": {"Vzz_1e21_V_per_m2": -3.72, "asymmetry": 0.84, "Vzz_axis": "at 89° to its shortest bond (to Ta)", "isotope": "17O", "quadrupole_coupling_size_MHz": 2.31, "highest_NQR_line_MHz": 0.626}, "O4": {"Vzz_1e21_V_per_m2": -3.71, "asymmetry": 0.73, "Vzz_axis": "at 90° to its shortest bond (to Ta)", "isotope": "17O", "quadrupole_coupling_size_MHz": 2.29, "highest_NQR_line_MHz": 0.634}, "O5": {"Vzz_1e21_V_per_m2": -3.1, "asymmetry": 0.47, "Vzz_axis": "at 90° to its shortest bond (to Ta)", "isotope": "17O", "quadrupole_coupling_size_MHz": 1.92, "highest_NQR_line_MHz": 0.553}, "O6": {"Vzz_1e21_V_per_m2": -3.65, "asymmetry": 0.42, "Vzz_axis": "at 89° to its shortest bond (to Ta)", "isotope": "17O", "quadrupole_coupling_size_MHz": 2.26, "highest_NQR_line_MHz": 0.656}, "O7": {"Vzz_1e21_V_per_m2": -2.75, "asymmetry": 0.72, "Vzz_axis": "at 85° to its shortest bond (to Ta)", "isotope": "17O", "quadrupole_coupling_size_MHz": 1.71, "highest_NQR_line_MHz": 0.473}, "O8": {"Vzz_1e21_V_per_m2": -2.94, "asymmetry": 0.63, "Vzz_axis": "at 86° to its shortest bond (to Ta)", "isotope": "17O", "quadrupole_coupling_size_MHz": 1.82, "highest_NQR_line_MHz": 0.513}, "O9": {"Vzz_1e21_V_per_m2": -3.63, "asymmetry": 0.57, "Vzz_axis": "at 89° to its shortest bond (to Ta)", "isotope": "17O", "quadrupole_coupling_size_MHz": 2.25, "highest_NQR_line_MHz": 0.638}, "O10": {"Vzz_1e21_V_per_m2": 2.49, "asymmetry": 0.81, "Vzz_axis": "towards a neighbouring Cr", "isotope": "17O", "quadrupole_coupling_size_MHz": 1.54, "highest_NQR_line_MHz": 0.421}, "O11": {"Vzz_1e21_V_per_m2": -3.61, "asymmetry": 0.55, "Vzz_axis": "at 87° to its shortest bond (to Ta)", "isotope": "17O", "quadrupole_coupling_size_MHz": 2.24, "highest_NQR_line_MHz": 0.637}, "O12": {"Vzz_1e21_V_per_m2": 2.82, "asymmetry": 0.34, "Vzz_axis": "towards a neighbouring Cr", "isotope": "17O", "quadrupole_coupling_size_MHz": 1.74, "highest_NQR_line_MHz": 0.512}}}, "ground_state": {"method": "r²SCAN+U", "program": "dft", "energy_above_hull_meV_per_atom": 22, "magnetic_order": "ferrimagnetic"}, "notes_on_the_results": {"notes": ["By Löwdin's projections, O3's p orbital along the axis of Vzz holds 1.72 electrons, and the two across it 1.64 each on average; O4's p orbital along the axis of Vzz holds 1.72 electrons, and the two across it 1.64 each on average; O6's p orbital along the axis of Vzz holds 1.72 electrons, and the two across it 1.64 each on average. These counts move charge from anions to cations, so they compare only between sites with like neighbours, and to about 0.03 electron. In our tests an imbalance of under 0.2 electron followed the gradient poorly.", "Where the asymmetry is near 1, Vzz's sign and axis say little.", "The remaining notes are on the crystal's structure and ground state.", "The lowest calculated mixture of competing phases rests on the fitted energy of Cr, with which that metal's compounds are usually off by 0.1 eV for each of its atoms, and seldom by over 0.3. Alloys and other metal-rich compounds of Cr are left out in r²SCAN+U, and one of them might lower the mixture.", "The electrons with a U may settle in several states, and this is the lowest that a search found in this cell."]}, "run_times": {"this_property": ["r²SCAN+U single point with electric field gradients (36 atoms, 112 k-points, spin-polarised): 2.2 min on 16 vCPUs (Intel Xeon).", "r²SCAN+U single point (36 atoms, 112 k-points, spin-polarised): 3.5 min on 16 vCPUs (Intel Xeon).", "Together these used 91 vCPU-minutes."]}}